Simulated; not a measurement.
{"formula": "Y4NiRu2", "space_group": "R-3m", "property": "plasma frequency and Fermi velocity", "method": {"name": "r²SCAN", "program": "The DFT code and BoltzTraP2 26.3.1", "known_error": "In our tests on 28 metals, its plasma frequencies missed the measured ones by 13% in the median and were mostly too high, most of all in the magnets Fe and FeSn, at 1.7 and 2.6 times the measured."}, "notes": ["BoltzTraP2 interpolated the bands from 396 irreducible k-points. The sums over the Fermi surface are at 300 K, without spin–orbit coupling. The plasma frequency is Drude's, unscreened. All electrons are taken to have one mean free path λ, which isn't calculated. Correlations that make electrons heavier are left out."], "values": {"plasma_frequency_eV": 3.37, "rms_fermi_velocity_1e5_m_per_s": 4.57, "resistivity_times_mean_free_path_1e-16_ohm_m2": 20.6, "lowest_plasma_frequency_eV": 2.97, "highest_plasma_frequency_eV": 3.55, "resistivity_times_mean_free_path_along_best_axis_1e-16_ohm_m2": 18.7, "resistivity_times_mean_free_path_along_worst_axis_1e-16_ohm_m2": 25.8}, "structure": {"cell": {"a": 4.769, "c": 23.425}, "sites": [["Y", "6c", 0, 0, 0.1256], ["Y", "6c", 0, 0, 0.3761], ["Ni", "3a", 0, 0, 0], ["Ru", "6c", 0, 0, 0.2525]], "relaxed_in": "r²SCAN", "starting_structure": "a calculated one from the Alexandria database"}, "ground_state": {"method": "r²SCAN", "program": "dft", "energy_above_hull_meV_per_atom": 55, "magnetic_order": "none"}, "notes_on_the_results": {"notes": ["The plasma frequency is 3.55 eV in the ab plane and 2.97 along c, with a root mean square of 3.37. On their own k-mesh, these sums have 0.46 states per eV and atom at the Fermi level.", "The resistivity times λ is 18.7 × 10⁻¹⁶ Ω m² in the ab plane and 25.8 along c, with a harmonic mean of 20.6."]}, "run_times": {"this_property": ["r²SCAN single point with band energies, 2 runs (7 atoms, 256 k-points): 12 s (bands at 58 k-points) and 18 s (bands at 144 k-points) on 4 vCPUs (AMD EPYC).", "r²SCAN single point with band energies, 3 runs (7 atoms, 256 k-points): from 9 s (bands at 396 k-points) to 11 s (bands at 320 k-points) on 16 vCPUs (AMD EPYC), summing to 30 s.", "BoltzTraP2, band interpolation and Boltzmann transport, 3 runs (7 atoms, 4 bands): from 3 s (58 irreducible k-points) to 4 s (396 irreducible k-points) on 4 vCPUs (AMD EPYC), summing to 11 s.", "Together these used 11 vCPU-minutes."]}}